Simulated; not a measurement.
{"material": "Cr(110) on ZrO₂(001) (baddeleyite structure)", "family": "metal films on oxides and halides", "design": {"metal": "Cr(110)", "substrate": "ZrO2(001)"}, "interface": "Cr(110) on ZrO₂(001) (baddeleyite structure)", "metal_structure": "bcc", "model": "A clean film on a clean face, at 0 K. It is strained to a common cell with at least six of its atoms to a layer, and never to a smaller one or a multiple of that, even where the two lattices match, so it usually meets the face at many different sites. The work of adhesion is the work to part them, or twice the metal's surface energy if that is less. The contact angle follows from it by the Young–Dupré equation.", "method": "r²SCAN+rVV10 with PAW at 450 eV, in our DFT code. The learned potential PET-MAD searched for the face's reconstruction and the film's placing, and DFT relaxed the lowest that it found, with the ceramic's lower half held and the film's outer layers rigid. There is no dipole correction. Each material's crystal and surface energy, and an insulator's band edges, were calculated once beforehand, and aren't among this design's timed runs.", "check_against_measurements": {"summary": "The work of adhesion was compared with published wetting, mostly read at second hand (Harding 1970, Ogino 1973, Li 1992, Gladkikh 2015, and others). Nearly all is of liquid drops, whose works were divided by 0.78, the median ratio of the liquids' measured tensions to the calculated surface energies. On 46 pairs, changes were 0.73 J/m² off, against 0.84 for predicting none, but changes of substrate alone were no better than predicting none, and Fe, Co and Ni on silica came out about 1 J/m² too low. So the least change is supported only for a change of metal. A single contact angle, fitted to all pairs, does better, at 0.60. Pairs that reacted in the laboratory were left out, though some are allowed here, such as Ti on MgO. The angle was not scored, and the height and the barrier are unchecked. Three pairs that were found later, on Y₂O₃ and BaTiO₃, were missed by 0.4 to 0.6 J/m², and leave those figures nearly as they are. Only 16 of the listed crystals were compared, so the rest are unchecked, as are films of Sb, Bi and compounds.", "properties": {"work of adhesion": {"bar": "missed, with an error in a change of 0.73 J/m² where at most 0.45 was allowed, and 73% of signs right where 80% were needed", "least_change_taken_as_resolved": "0.8 J/m²"}}, "failed": {"a work of adhesion's change between two substrates": "an error in a change of 0.68 J/m², against a bar of 0.45 and 0.60 for predicting no change"}}, "known_limit": "The work to part is the strained film's, while the metal's surface energy is the unstrained one. The contact angle, the cap on the work of adhesion and any interface energy therefore mix the two, and may be biased where the strain changes the film's area by over 5%, as it does in this cell. The size of that bias wasn't calculated.", "warnings": ["This method makes chromium far too magnetic, with 2.4 to 2.8 μB inside test films and a lattice constant of 2.945 Å in our DFT code, and 2.7 μB and 2.950 Å for the crystal in VASP, against a measured 0.62 μB and 2.884 Å (as quoted by Harris-Lee et al. 2021, arXiv:2103.02532). Held nonmagnetic, in cells of other strains, its surface energy was a quarter higher, and its work to part about 0.1 J/m² higher on three oxides and 1.0 higher on one nitride. So its values needn't be real chromium's.", "The pair was screened for reactions by a potential with no spin, which can miss this metal's."], "work_of_adhesion_J_per_m2": 2.18, "work_to_part_J_per_m2": 2.18, "work_to_part_before_sides_relax_J_per_m2": 2.77, "work_to_part_by_PET_MAD_J_per_m2": 2.35, "contact_angle_degrees": 108, "metal_surface_energy_J_per_m2": 3.13, "ceramic_surface_energy_mean_of_both_faces_J_per_m2": 1.85, "first_layer_above_highest_ceramic_atom_angstrom": 1.48, "first_layer_to_nearest_ceramic_atom": {"Cr–O": {"least_angstrom": 1.94, "mean_angstrom": 2.24}, "Cr–Zr": {"least_angstrom": 2.82, "mean_angstrom": 3.06}}, "area_angstrom2": 80.5, "film_principal_strains": [0.0668, 0.0257], "angle_as_laid_between_film_shortest_in_plane_bond_and_face_shortest_repeat_degrees": 18.8, "k_mesh": [5, 2, 1], "electron_barrier_with_HSE06_edges_eV": 1.12, "ceramic_HSE06_gap_on_its_mesh_eV": 5.23, "barrier_range_over_the_middle_atoms_eV": 0.54, "barrier_definition": "The bulk's HSE06 conduction edge, lined up on the electrostatic potential at the slab's middle atoms, less the slab's r²SCAN+rVV10 Fermi level. The range is the span of those atoms' line-ups. That span is between single sites of a thin, relaxed slab, and isn't the mean's error. In 101 test designs the innermost atoms alone moved the mean by at most about 0.25 eV.", "bulk_HSE06_and_r2SCAN_edges_seconds_on_16_CPUs": 103, "structure_relaxed_by_PET_MAD": {"cell_angstrom": [[0.0, 5.232, 0.0], [-15.392, 0.0, 0.0], [0.0, 0.0, 28.307]], "elements": ["O", "O", "O", "O", "O", "O", "Zr", "Zr", "Zr", "Zr", "Zr", "Zr", "O", "O", "O", "O", "O", "O", "O", "O", "O", "O", "O", "O", "Zr", "Zr", "Zr", "Zr", "Zr", "Zr", "O", "O", "O", "O", "O", "O", "O", "O", "O", "O", "O", "O", "Zr", "Zr", "Zr", "Zr", "Zr", "Zr", "O", "O", "O", "O", "O", "O", "O", "O", "O", "O", "O", "O", "Zr", "Zr", "Zr", "Zr", "Zr", "Zr", "O", "O", "O", "O", "O", "O", "Cr", "Cr", "Cr", "Cr", "Cr", "Cr", "Cr", "Cr", "Cr", "Cr", "Cr", "Cr", "Cr", "Cr", "Cr", "Cr", "Cr", "Cr", "Cr", "Cr", "Cr", "Cr", "Cr", "Cr", "Cr", "Cr", "Cr", "Cr", "Cr", "Cr", "Cr", "Cr", "Cr", "Cr", "Cr", "Cr", "Cr", "Cr", "Cr", "Cr", "Cr", "Cr", "Cr", "Cr", "Cr", "Cr", "Cr", "Cr"], "positions_angstrom": [[-8.759, 1.522, 5.5], [-3.629, 1.522, 5.5], [-13.89, 1.522, 5.5], [-6.431, 4.196, 5.853], [-1.3, 4.196, 5.853], [-11.561, 4.196, 5.853], [-9.981, 0.241, 6.418], [-4.851, 0.241, 6.418], [-15.112, 0.241, 6.418], [-7.605, 2.786, 6.655], [-2.474, 2.786, 6.655], [-12.736, 2.786, 6.655], [-6.096, 1.551, 7.164], [-0.965, 1.551, 7.164], [-11.226, 1.551, 7.164], [-9.188, 3.913, 7.59], [-4.058, 3.913, 7.59], [-14.319, 3.913, 7.59], [-8.831, 1.223, 8.071], [-3.7, 1.223, 8.071], [-13.962, 1.223, 8.071], [-6.849, 3.55, 8.598], [-1.718, 3.55, 8.598], [-11.979, 3.55, 8.598], [-5.176, 2.394, 9.004], [-0.045, 2.394, 9.004], [-10.307, 2.394, 9.004], [-8.047, 4.996, 9.369], [-2.917, 4.996, 9.369], [-13.178, 4.996, 9.369], [-6.39, 0.945, 9.763], [-1.259, 0.945, 9.763], [-11.52, 0.945, 9.763], [-9.638, 3.881, 10.402], [-4.507, 3.881, 10.402], [-14.768, 3.881, 10.402], [-9.17, 1.334, 10.726], [-4.053, 1.326, 10.716], [-14.296, 1.335, 10.708], [-7.266, 4.279, 11.274], [-2.152, 4.295, 11.298], [-12.408, 4.298, 11.276], [-5.629, 0.242, 11.658], [-0.472, 0.221, 11.64], [-10.753, 0.243, 11.648], [-8.493, 2.854, 12.048], [-3.36, 2.825, 12.019], [-13.623, 2.842, 12.032], [-6.842, 1.646, 12.522], [-1.677, 1.665, 12.421], [-11.926, 1.689, 12.453], [-10.012, 4.012, 13.036], [-4.883, 3.97, 12.989], [-15.17, 3.973, 13.011], [-9.564, 1.383, 13.418], [-4.46, 1.342, 13.402], [-14.705, 1.334, 13.374], [-7.646, 3.647, 13.914], [-2.573, 3.473, 13.969], [-12.747, 3.63, 13.887], [-5.992, 2.537, 14.36], [-0.907, 2.395, 14.319], [-11.138, 2.506, 14.349], [-8.819, 5.123, 14.616], [-3.689, 5.055, 14.571], [-13.931, 5.068, 14.58], [-7.167, 1.036, 15.274], [-1.856, 0.688, 14.985], [-12.288, 0.981, 15.036], [-5.446, 4.276, 15.496], [-15.094, 3.569, 15.617], [-10.444, 4.144, 15.734], [-4.423, 1.38, 17.212], [-2.197, 3.16, 17.224], [-6.882, 4.934, 16.862], [-12.356, 1.314, 16.947], [-9.687, 2.881, 17.048], [-14.834, 4.816, 17.137], [-4.55, 3.732, 17.077], [-2.045, 0.657, 16.895], [-7.319, 1.998, 17.024], [-12.078, 3.928, 17.092], [-9.839, 0.382, 17.099], [-14.755, 2.235, 17.048], [-5.95, 2.983, 18.84], [-3.26, 4.838, 18.902], [-8.426, 1.222, 18.841], [-13.516, 3.057, 18.838], [-11.004, 4.779, 18.878], [-16.058, 1.376, 18.816], [-3.258, 2.173, 18.918], [-16.105, 3.976, 18.874], [-5.892, 0.388, 18.816], [-10.971, 2.154, 18.854], [-8.373, 3.904, 18.803], [-13.521, 0.436, 18.852], [-4.564, 1.296, 20.724], [-1.998, 3.04, 20.724], [-7.129, 4.784, 20.724], [-12.26, 1.296, 20.724], [-9.694, 3.04, 20.724], [-14.825, 4.784, 20.724], [-4.564, 3.912, 20.724], [-1.998, 0.424, 20.724], [-7.129, 2.168, 20.724], [-12.26, 3.912, 20.724], [-9.694, 0.424, 20.724], [-14.825, 2.168, 20.724], [-5.846, 3.04, 22.806], [-3.281, 4.784, 22.806], [-8.412, 1.296, 22.806], [-13.542, 3.04, 22.806], [-10.977, 4.784, 22.806], [-16.108, 1.296, 22.806], [-3.281, 2.168, 22.806], [-16.108, 3.912, 22.806], [-5.846, 0.424, 22.806], [-10.977, 2.168, 22.806], [-8.412, 3.912, 22.806], [-13.542, 0.424, 22.806]]}, "structure_relaxed_by_DFT": {"cell_angstrom": [[0.0, 5.232, 0.0], [-15.392, 0.0, 0.0], [0.0, 0.0, 28.307]], "elements": ["O", "O", "O", "O", "O", "O", "Zr", "Zr", "Zr", "Zr", "Zr", "Zr", "O", "O", "O", "O", "O", "O", "O", "O", "O", "O", "O", "O", "Zr", "Zr", "Zr", "Zr", "Zr", "Zr", "O", "O", "O", "O", "O", "O", "O", "O", "O", "O", "O", "O", "Zr", "Zr", "Zr", "Zr", "Zr", "Zr", "O", "O", "O", "O", "O", "O", "O", "O", "O", "O", "O", "O", "Zr", "Zr", "Zr", "Zr", "Zr", "Zr", "O", "O", "O", "O", "O", "O", "Cr", "Cr", "Cr", "Cr", "Cr", "Cr", "Cr", "Cr", "Cr", "Cr", "Cr", "Cr", "Cr", "Cr", "Cr", "Cr", "Cr", "Cr", "Cr", "Cr", "Cr", "Cr", "Cr", "Cr", "Cr", "Cr", "Cr", "Cr", "Cr", "Cr", "Cr", "Cr", "Cr", "Cr", "Cr", "Cr", "Cr", "Cr", "Cr", "Cr", "Cr", "Cr", "Cr", "Cr", "Cr", "Cr", "Cr", "Cr"], "positions_angstrom": [[-8.759, 1.522, 5.5], [-3.629, 1.522, 5.5], [-13.89, 1.522, 5.5], [-6.431, 4.196, 5.853], [-1.3, 4.196, 5.853], [-11.561, 4.196, 5.853], [-9.981, 0.241, 6.418], [-4.851, 0.241, 6.418], [-15.112, 0.241, 6.418], [-7.605, 2.786, 6.655], [-2.474, 2.786, 6.655], [-12.736, 2.786, 6.655], [-6.096, 1.551, 7.164], [-0.965, 1.551, 7.164], [-11.226, 1.551, 7.164], [-9.188, 3.913, 7.59], [-4.058, 3.913, 7.59], [-14.319, 3.913, 7.59], [-8.831, 1.223, 8.071], [-3.7, 1.223, 8.071], [-13.962, 1.223, 8.071], [-6.849, 3.55, 8.598], [-1.718, 3.55, 8.598], [-11.979, 3.55, 8.598], [-5.176, 2.394, 9.004], [-0.045, 2.394, 9.004], [-10.307, 2.394, 9.004], [-8.047, 4.996, 9.369], [-2.917, 4.996, 9.369], [-13.178, 4.996, 9.369], [-6.39, 0.945, 9.763], [-1.259, 0.945, 9.763], [-11.52, 0.945, 9.763], [-9.638, 3.881, 10.402], [-4.507, 3.881, 10.402], [-14.768, 3.881, 10.402], [-9.171, 1.33, 10.702], [-4.059, 1.321, 10.696], [-14.301, 1.339, 10.696], [-7.24, 4.249, 11.232], [-2.135, 4.286, 11.259], [-12.404, 4.302, 11.251], [-5.62, 0.225, 11.67], [-0.469, 0.228, 11.659], [-10.764, 0.257, 11.659], [-8.485, 2.851, 12.036], [-3.335, 2.822, 12.014], [-13.617, 2.85, 12.047], [-6.883, 1.571, 12.549], [-1.679, 1.653, 12.411], [-11.93, 1.708, 12.434], [-9.963, 4.052, 12.98], [-4.868, 3.962, 12.97], [-15.146, 4.005, 13.011], [-9.573, 1.423, 13.402], [-4.461, 1.338, 13.39], [-14.694, 1.363, 13.384], [-7.584, 3.673, 13.853], [-2.534, 3.518, 13.889], [-12.703, 3.687, 13.855], [-5.971, 2.534, 14.359], [-0.896, 2.436, 14.35], [-11.117, 2.57, 14.367], [-8.726, 5.17, 14.536], [-3.648, 5.045, 14.562], [-13.895, 5.098, 14.592], [-7.129, 1.056, 15.346], [-1.884, 0.743, 14.972], [-12.255, 1.016, 15.028], [-5.402, 4.262, 15.478], [-15.058, 3.613, 15.612], [-10.18, 4.16, 15.582], [-4.513, 1.313, 17.202], [-2.062, 3.162, 17.23], [-6.892, 4.818, 16.896], [-12.372, 1.319, 16.96], [-9.698, 2.967, 17.083], [-14.95, 4.855, 17.201], [-4.519, 3.775, 17.13], [-2.001, 0.601, 16.93], [-7.255, 2.132, 17.079], [-12.336, 3.886, 17.22], [-9.846, 0.403, 17.138], [-14.822, 2.212, 17.088], [-5.889, 3.054, 19.152], [-3.303, 4.825, 19.197], [-8.444, 1.274, 19.139], [-13.575, 3.05, 19.186], [-11.017, 4.786, 19.19], [-16.126, 1.351, 19.175], [-3.283, 2.188, 19.21], [-16.143, 3.97, 19.203], [-5.873, 0.421, 19.156], [-11.002, 2.163, 19.159], [-8.418, 3.913, 19.117], [-13.591, 0.464, 19.175], [-4.59, 1.315, 21.229], [-2.024, 3.06, 21.229], [-7.155, 4.804, 21.229], [-12.286, 1.315, 21.229], [-9.72, 3.06, 21.229], [-14.851, 4.804, 21.229], [-4.59, 3.932, 21.229], [-2.024, 0.443, 21.229], [-7.155, 2.188, 21.229], [-12.286, 3.932, 21.229], [-9.72, 0.443, 21.229], [-14.851, 2.188, 21.229], [-5.872, 3.06, 23.312], [-3.307, 4.804, 23.312], [-8.438, 1.315, 23.312], [-13.568, 3.06, 23.312], [-11.003, 4.804, 23.312], [-16.134, 1.315, 23.312], [-3.307, 2.188, 23.312], [-16.134, 3.932, 23.312], [-5.872, 0.443, 23.312], [-11.003, 2.188, 23.312], [-8.438, 3.932, 23.312], [-13.568, 0.443, 23.312]]}, "run_times": ["search of a film's placings with PET-MAD (120 atoms): 94 s on 16 vCPUs (Intel Xeon).", "r²SCAN+rVV10 relaxation of a slab in our DFT code (120 atoms): 1,167 s on 60 vCPUs (AMD EPYC).", "r²SCAN+rVV10 relaxation of a slab in our DFT code, 4 runs (48 to 72 atoms): 135 to 425 s each on 16 vCPUs (AMD EPYC, Intel Xeon).", "r²SCAN+rVV10 levels of a slab in our DFT code (120 atoms): 176 s on 60 vCPUs (AMD EPYC)."]}